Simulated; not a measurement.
{"fragment": "SiH3N(CH3)2", "formula": "SiC2H9N", "covered_by": "Si*, 12 in the cell, or 8.8 a nm²", "face": "C54-TiSi₂(111)", "about": "Part of a network of reactions for the thermal atomic layer deposition of TiSi2 on itself. The slab was cut from the crystal at rev-vdW-DF2's lattice (a = 4.805, b = 8.267, c = 8.541 Å), and is 6.9 Å thick, with its lowest 42% of atoms held and Si outermost. In rev-vdW-DF2 it had the lowest surface energy of 26 endings of 9 low-index faces that aren't polar, each in its smallest cell, at chemical potentials midway between those of the film's equilibria with its two neighbouring solids. In rev-vdW-DF2's tests of this slab with Cl, CO and an adatom, a finer k-mesh than the energies' moved an energy of adsorption by up to 0.01 eV (1.1%), a wider cell (where the site was the same) by 0.006 eV (0.5%), and more held layers by 0.04 eV (3.5%), where the percentages are of those energies' mean size. The film is taken to be this form of the crystal, though it may grow in another, or be amorphous.", "method": "Plane-wave PAW DFT in our DFT code. rev-vdW-DF2 made the structures and vibrations, from starts that learned potentials proposed, and r²SCAN+rVV10, optB88-vdW and RPBE are single points on those structures. optB88-vdW is close kin to rev-vdW-DF2, so their agreement shows little. RPBE has no dispersion, so it binds large fragments too weakly, to the slab and to each other. A star marks what is adsorbed. Energies are electronic, with no zero-point energy unless they say so. PET-MAD ran with D3 dispersion. The slab is Ti24Si48, with its lowest 30 atoms held, in a cell of 1.36 nm² by 25 Å, with a dipole correction. Its k-mesh is 2×2 shifted for structures and 3×3 for energies, which are extrapolated from a Gaussian smearing of 0.2 eV. Each energy had a search for lower electronic states. rev-vdW-DF2's also tested for a magnet, and the other methods have spin only where it found one. In a bond or a structure the slab's atoms are marked (s) and the layer's (l), and z is from the slab's highest atom under the layer alone. Atoms count as bonded within 1.22 times the sum of their covalent radii plus 0.1 Å, and hollows of different stacking aren't told apart. Wavenumbers are with the slab held still, so by the reduced mass the stretch of a bond to one of its atoms is too low, by up to about half where that atom is much the lighter. The layer is held still too, so the stretch of a heavy atom's bond to one of its light atoms can be several times too low. The layer serves as the surface. Its atoms stay near their places in the lowest arrangement found in which all touch the slab, and none of the slab's moves by over about 1.8 Å. Each energy is taken against that layer alone. Whatever the equation names is added to the whole layer. Whether such a layer would form, or last at a process's temperature, isn't tested here.", "the_layer_alone_in_rev-vdW-DF2": {"copies_by_their_bonds": {"Si to 4 Si and 2 Ti": 6, "Si to 2 Si and 1 Ti": 6}, "contacts_of_bonding_length_between_copies": {"Si–Si": 12}, "it_rebuilds_the_face": "It moves atoms of the slab by up to about 1.2 Å."}, "known_errors": ["Against 9 binding energies of H, O and small molecules on Ru, Rh and Ir, derived from measurements, the mean absolute error was 0.33 eV (29% of the mean size) in rev-vdW-DF2, 0.49 (43%) in r²SCAN+rVV10, 0.33 (29%) in optB88-vdW and 0.29 (25%) in RPBE. In rev-vdW-DF2, all of them were too strong. RPBE's error is mostly that of NH₃ and two alkanes, which it binds too weakly or not at all. In rev-vdW-DF2, 7 differences between them of over 0.2 eV (0.61 on average) were 25% off, and 100% had the right sign. So rev-vdW-DF2 missed our pass mark (0.2 eV and 25%, with differences under 50% off and 85% right in sign). Trends between faces are barely tested. No measured case had a halogen, a precursor or a large ligand, or was on Mo or a compound.", "That check is of clean faces. Among spectators only two values were checked, water's binding among O on Ru and CO's barrier to burning among O on Rh (with 0.44 of a layer, against the measured 0.5), and the mean absolute error was 0.18 eV (20% of the mean size) in rev-vdW-DF2, 0.33 (37%) in r²SCAN+rVV10, 0.18 (21%) in optB88-vdW and 0.27 (30%) in RPBE. These are too few for a pass.", "A lower arrangement may exist. A fragment that is no step's reactant has seldom had such a start.", "Of 161 random states and tops on covered faces, a search twice as long from another seed found one lower by over 0.1 eV for 29 (18%), by 1.12 eV at most, and only a higher one for 25. It found one for 1 of the 2 that had none.", "In 14 random cases with no spin in the narrower cells, VASP's r²SCAN+rVV10 gave the saddles' heights over their two ends within 0.008 eV of this program's on average (1.0% of their mean size), and 0.04 eV at worst."], "search": "The learned potential PET-MAD relaxed 112 starts, and then 64 changes to the lowest. The starts brought the free molecule down onto the layer, so a lower form may lie behind a barrier. Another learned potential relaxed the lowest again, with more starts. DFT relaxed 5 of the proposed structures.", "reaction": "SiH3N(CH3)2(g) → SiH3N(CH3)2*", "its_energy_eV": {"covered": {"rev-vdW-DF2": -0.88, "r²SCAN+rVV10": -0.98, "optB88-vdW": -0.9, "RPBE": 0.19, "range": "1.17 eV, 159% of their mean size (0.10 eV without RPBE)", "signs": "differ, but only by RPBE's"}, "clean": {"rev-vdW-DF2": -1.03, "r²SCAN+rVV10": -1.1, "optB88-vdW": -0.96, "RPBE": -0.02}}, "rise_from_the_clean_face_eV": {"rev-vdW-DF2": 0.15, "r²SCAN+rVV10": 0.12, "optB88-vdW": 0.06, "RPBE": 0.21, "range": "0.15 eV, 111% of their mean size (0.09 eV without RPBE)", "signs": "agree"}, "in_rev-vdW-DF2": {"bonded": "N to 1 Si", "bonded_on_the_clean_face": "N to 1 Si; Si to 1 Si and 1 Ti; H to 1 Ti", "bonds_to_the_slab_Å": {"N5–Si(l)": [2.01]}, "own_bonds_Å": {"C1–N5": 1.5, "N5–C6": 1.5, "N5–Si10": 1.84, "Si10–H11": 1.49, "Si10–H12": 1.48, "Si10–H13": 1.49}, "bader_charge_e": -0.02, "bader_charges_e": {"C1": 0.25, "N5": -1.51, "C6": 0.25, "Si10": 2.7}, "work_function_eV": {"the_layer_alone": 5.03, "with_it": 3.91}, "wavenumbers_cm-1": "36 58 82 129 179 195 223 244 269 285 329 416 591 635 672 853 883 894 912 989 1074 1092 1148 1201 1382 1408 1423 1429 1443 1446 2160 2195 2227 2921 2932 2996 3007 3016 3019", "structure_Å": "C1 0.00 0.00 3.23; H2 -0.87 -0.55 2.85; H3 0.91 -0.39 2.74; H4 0.08 -0.14 4.32; N5 -0.15 1.46 2.92; C6 1.05 2.20 3.43; H7 1.13 2.06 4.51; H8 1.95 1.81 2.93; H9 0.95 3.27 3.20; Si10 -1.68 2.14 3.67; H11 -1.85 3.51 3.12; H12 -2.79 1.21 3.37; H13 -1.37 2.17 5.13; Si(l) -0.35 1.68 0.93"}, "notes": ["SiH3N(CH3)2* is bound differently on the clean face (N to 1 Si; Si to 1 Si and 1 Ti; H to 1 Ti), so the two faces' values are of unlike states."], "doubts": ["Some of these results are doubtful; see the notes after them."], "notes_on_the_results": {"doubts": ["In rev-vdW-DF2 1 of 5 starts of SiH3N(CH3)2* on the clean face didn't stay as they were. The lowest of those became SiH2N(CH3)2* + H*, 0.27 eV above the given state, which may be short-lived."]}, "run_times": ["a search for a fragment's layers with the learned potential PET-MAD (102 atoms): 2,171 s on 16 vCPUs (AMD EPYC).", "anneals by molecular dynamics, and relaxations with a learned potential, and not DFT (84 atoms): 143 s on one shared H100.", "relaxations with a learned potential, and not DFT, 2 runs (84 to 97 atoms): 1 to 25 s each on one shared H100.", "rev-vdW-DF2 relaxation of a slab in our DFT code, 8 runs (84 to 97 atoms): 47 to 679 s each on 16 vCPUs (AMD EPYC, Intel Xeon).", "rev-vdW-DF2 single point on a slab in our DFT code, with a search for lower electronic states, 4 runs (84 to 97 atoms): 19 to 568 s each on 16 vCPUs (AMD EPYC, Intel Xeon).", "a search for a fragment's poses with the learned potential PET-MAD (97 atoms): 1,046 s on 16 vCPUs (AMD EPYC).", "r²SCAN+rVV10 single point on a slab in our DFT code, with a search for lower electronic states, 2 runs (84 to 97 atoms): 125 to 132 s each on 16 vCPUs (AMD EPYC).", "optB88-vdW single point on a slab in our DFT code, with a search for lower electronic states, 2 runs (84 to 97 atoms): 71 to 72 s each on 16 vCPUs (AMD EPYC, Intel Xeon).", "RPBE single point on a slab in our DFT code, with a search for lower electronic states, 2 runs (84 to 97 atoms): 77 to 91 s each on 16 vCPUs (Intel Xeon).", "rev-vdW-DF2 force constants of an adsorbate by finite differences in our DFT code, 3 runs (97 atoms): 312 to 1,425 s each on 16 vCPUs (AMD EPYC, Intel Xeon)."]}